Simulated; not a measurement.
{"material": "amorphous ScTaO₄ on GaAs", "family": "amorphous insulators on silicon, germanium and other cubic channels", "design": {"channel": "GaAs", "host": "Sc", "guest": "Ta", "share": 0.5, "nitrogen": 0}, "what": "one periodic stack of amorphous ScTaO₄ and GaAs(001), with two interfaces", "formula": "Ga48Sc21Ta21As40O96", "method": "A stack is periodic, with two abrupt interfaces on GaAs(001), and has no native oxide, interlayer, hydrogen or fixed charge. Both of the channel's faces end in Ga. The insulator has just enough extra anions to take the electrons of the faces' cut bonds. The insulator was melted and quenched between the faces by the learned potential PET-MAD, with every mass set to 25 u, under restraints that keep the channel whole, its back bonds free of anions, the anions apart and the film unpolarised. Then r²SCAN relaxed it for up to about eight steps at one k-point, with the channel's inner planes held, and lined up the two sides by the potentials at their atoms. The insulator's edges are medians over 6 cells of the glass alone, which PET-MAD quenched and r²SCAN relaxed. They are from PBE0 with 1/ε∞ of exact exchange, in one snapshot of PET-MAD's zero-point and 300 K vibrations. The channel's edges are HSE06's at r²SCAN's lattice, with the valence edge raised as spin–orbit coupling raises r²SCAN's. The code is our DFT code, but for the channel's lattice and spin–orbit shift and the glass's ε∞, which are VASP's.", "check_against_measurements": {"summary": "This method failed its check, against internal photoemission from one group on 12 channels and photoemission from seven groups on silicon. Between channels, a change in the insulator's conduction edge over the channel's valence edge was 0.68 eV off (root mean square), where 0.5 was allowed and predicting no change gives 0.70. A change of insulator was 0.69 eV off for electrons, against 0.64, and 0.87 for holes, against 0.92. Without silica, both were about twice as far off as predicting no change. Against internal photoemission, the conduction edges of insulators other than silica lay 0.5 eV too low on silicon, on average, and 0.5 eV too high on germanium. Barriers for holes were 0.7 eV too high on average, and Al₂O₃'s and HfO₂'s on silicon 0.9 to 2.3 eV too high. Nine of the alloy channels weren't compared, SiGe among them. The channel's gap, which the barrier for electrons subtracts, is unchecked, as are the density, the permittivity and the bonds.", "properties": {}}, "caveats": ["The potential feels no long-range field, and it sets where the ions near the interface end up, and so the interface's dipole. Melting eight pairs again in r²SCAN moved their mean barriers by up to 0.7 eV, and the standard errors leave that out.", "A stack has a gap if r²SCAN gives it over 0.3 eV at its one k-point. The others are averaged in, and the mean is unsound if they are the majority.", "By our own rule, a cell is partly crystallised if its cations' strongest Bragg peak is over half a perfect crystal's. Glassy ones have 0.15 to 0.4 of it, and some lie between.", "The hybrid's gaps of these glasses can miss those of real films by about 2 eV either way. Silica's is 9.9 eV against a measured 8.9 (Afanas'ev and Stesmans, 2000)."], "this_stack": {"electron_barrier_ev": 1.756, "hole_barrier_ev": 2.757, "r2scan_gap_at_one_k_point_ev": 1.864}, "mean_of_all_stacks": {"electron_barrier_ev": 1.449, "hole_barrier_ev": 3.064, "percent_with_a_gap": 100.0}, "partly_crystallised": false, "strongest_bragg_peak_of_the_cations": 0.222, "mean_atom_of_the_channel_faces": {"bonds_to_insulator_anions": 2.062, "bonds_to_insulator_cations": 0.062, "bonds_along_the_face": 0.0, "share_with_under_four_bonds": 0.0}, "largest_force_left_ev_angstrom": 0.107, "quench_ps": 14.4, "structure_from_learned_potential": {"lattice_angstrom": [[11.336, 0.0, 0.0], [0.0, 11.336, 0.0], [0.0, 0.0, 31.188]], "sites_fractional": [["Ga", 0.01, 0.9716, 0.4558], ["Ga", 0.245, 0.2885, 0.4658], ["Ga", 0.9818, 0.4987, 0.4589], ["Ga", 0.2734, 0.7684, 0.4526], ["Ga", 0.4649, 0.9963, 0.4486], ["Ga", 0.7775, 0.2734, 0.4516], ["Ga", 0.4835, 0.4573, 0.4582], ["Ga", 0.7716, 0.7722, 0.4553], ["As", 0.1203, 0.3862, 0.4127], ["As", 0.352, 0.1389, 0.4103], ["As", 0.1313, 0.867, 0.4052], ["As", 0.3857, 0.6185, 0.4143], ["As", 0.6243, 0.3671, 0.4077], ["As", 0.8923, 0.1237, 0.4128], ["As", 0.6233, 0.8815, 0.4125], ["As", 0.8741, 0.6304, 0.4096], ["Ga", 0.0045, 0.2518, 0.3648], ["Ga", 0.2498, 0.0037, 0.3628], ["Ga", 0.9995, 0.7482, 0.3623], ["Ga", 0.2516, 0.5046, 0.3658], ["Ga", 0.4942, 0.2444, 0.3639], ["Ga", 0.7537, 0.0051, 0.3661], ["Ga", 0.504, 0.7495, 0.3657], ["Ga", 0.7477, 0.5001, 0.3642], ["As", 0.125, 0.125, 0.3181], ["As", 0.375, 0.375, 0.3181], ["As", 0.125, 0.625, 0.3181], ["As", 0.375, 0.875, 0.3181], ["As", 0.625, 0.125, 0.3181], ["As", 0.875, 0.375, 0.3181], ["As", 0.625, 0.625, 0.3181], ["As", 0.875, 0.875, 0.3181], ["Ga", 0.0, 0.0, 0.2726], ["Ga", 0.25, 0.25, 0.2726], ["Ga", 0.0, 0.5, 0.2726], ["Ga", 0.25, 0.75, 0.2726], ["Ga", 0.5, 0.0, 0.2726], ["Ga", 0.75, 0.25, 0.2726], ["Ga", 0.5, 0.5, 0.2726], ["Ga", 0.75, 0.75, 0.2726], ["As", 0.125, 0.375, 0.2272], ["As", 0.375, 0.125, 0.2272], ["As", 0.125, 0.875, 0.2272], ["As", 0.375, 0.625, 0.2272], ["As", 0.625, 0.375, 0.2272], ["As", 0.875, 0.125, 0.2272], ["As", 0.625, 0.875, 0.2272], ["As", 0.875, 0.625, 0.2272], ["Ga", 0.0, 0.25, 0.1817], ["Ga", 0.25, 0.0, 0.1817], ["Ga", 0.0, 0.75, 0.1817], ["Ga", 0.25, 0.5, 0.1817], ["Ga", 0.5, 0.25, 0.1817], ["Ga", 0.75, 0.0, 0.1817], ["Ga", 0.5, 0.75, 0.1817], ["Ga", 0.75, 0.5, 0.1817], ["As", 0.125, 0.125, 0.1363], ["As", 0.375, 0.375, 0.1363], ["As", 0.125, 0.625, 0.1363], ["As", 0.375, 0.875, 0.1363], ["As", 0.625, 0.125, 0.1363], ["As", 0.875, 0.375, 0.1363], ["As", 0.625, 0.625, 0.1363], ["As", 0.875, 0.875, 0.1363], ["Ga", 0.0008, 0.0032, 0.0906], ["Ga", 0.2486, 0.2453, 0.0892], ["Ga", 0.0034, 0.4971, 0.0905], ["Ga", 0.2526, 0.7475, 0.0909], ["Ga", 0.5037, 0.0006, 0.0903], ["Ga", 0.7477, 0.2497, 0.0924], ["Ga", 0.503, 0.5005, 0.0907], ["Ga", 0.7503, 0.7505, 0.0901], ["As", 0.1179, 0.3657, 0.0425], ["As", 0.3781, 0.1209, 0.0442], ["As", 0.1312, 0.8793, 0.0469], ["As", 0.3805, 0.6245, 0.045], ["As", 0.6276, 0.3729, 0.0461], ["As", 0.8757, 0.1356, 0.0464], ["As", 0.6294, 0.8788, 0.0418], ["As", 0.8808, 0.6273, 0.0467], ["Ga", 0.9615, 0.2791, 0.9944], ["Ga", 0.2706, 0.9789, 0.9993], ["Ga", 0.0273, 0.7357, 0.0049], ["Ga", 0.2525, 0.4906, 0.0033], ["Ga", 0.4806, 0.2706, 0.0025], ["Ga", 0.7687, 0.002, 0.0007], ["Ga", 0.4811, 0.7727, 0.9999], ["Ga", 0.7686, 0.4884, 0.0044], ["O", 0.0285, 0.5438, 0.5146], ["Ta", 0.7914, 0.1975, 0.5581], ["O", 0.8206, 0.0797, 0.872], ["O", 0.3885, 0.5916, 0.7907], ["O", 0.4768, 0.6492, 0.8741], ["O", 0.0528, 0.0012, 0.8925], ["O", 0.781, 0.6999, 0.728], ["O", 0.1852, 0.5389, 0.681], ["Ta", 0.4305, 0.8534, 0.7155], ["O", 0.3171, 0.9704, 0.8838], ["O", 0.8126, 0.2445, 0.6215], ["Ta", 0.1319, 0.205, 0.7849], ["O", 0.9562, 0.2681, 0.561], ["O", 0.736, 0.0993, 0.9515], ["O", 0.5735, 0.7928, 0.7047], ["Ta", 0.3487, 0.3818, 0.9158], ["O", 0.677, 0.7348, 0.8098], ["Ta", 0.3805, 0.1538, 0.7431], ["O", 0.5734, 0.3995, 0.6256], ["O", 0.4867, 0.2576, 0.72], ["O", 0.1424, 0.6148, 0.9893], ["O", 0.9986, 0.6708, 0.6443], ["O", 0.5864, 0.5159, 0.7194], ["O", 0.445, 0.2074, 0.5748], ["O", 0.8992, 0.4112, 0.8423], ["Sc", 0.7483, 0.4301, 0.6217], ["O", 0.3687, 0.8704, 0.9728], ["O", 0.303, 0.1132, 0.6528], ["O", 0.5265, 0.7289, 0.9455], ["Sc", 0.7179, 0.7683, 0.6644], ["O", 0.7894, 0.2301, 0.7832], ["Sc", 0.5051, 0.7159, 0.8169], ["O", 0.5815, 0.7806, 0.6212], ["O", 0.9752, 0.1926, 0.9436], ["O", 0.3068, 0.7415, 0.7298], ["O", 0.3797, 0.3571, 0.4826], ["O", 0.9471, 0.4342, 0.6179], ["Ta", 0.3014, 0.2082, 0.6062], ["O", 0.0138, 0.5499, 0.8973], ["O", 0.3371, 0.4217, 0.8556], ["O", 0.8858, 0.9428, 0.9646], ["O", 0.2416, 0.7223, 0.8979], ["O", 0.7948, 0.4797, 0.7746], ["O", 0.024, 0.7572, 0.9465], ["O", 0.7806, 0.373, 0.6927], ["O", 0.7936, 0.8029, 0.5979], ["O", 0.8793, 0.9196, 0.77], ["O", 0.8489, 0.4098, 0.4767], ["O", 0.1475, 0.5603, 0.7754], ["Ta", 0.3989, 0.423, 0.7992], ["Sc", 0.3939, 0.8077, 0.9069], ["O", 0.6751, 0.9965, 0.7993], ["O", 0.5519, 0.3871, 0.8087], ["Sc", 0.9586, 0.8323, 0.6298], ["O", 0.4891, 0.7077, 0.5523], ["O", 0.1515, 0.1576, 0.8411], ["Sc", 0.1072, 0.6912, 0.5518], ["O", 0.3805, 0.6125, 0.6377], ["O", 0.7221, 0.3123, 0.8871], ["Ta", 0.2902, 0.4908, 0.6181], ["Ta", 0.6474, 0.1814, 0.9102], ["O", 0.703, 0.5758, 0.5771], ["O", 0.1598, 0.3085, 0.6026], ["Sc", 0.8354, 0.0741, 0.8055], ["O", 0.5141, 0.8628, 0.8607], ["Ta", 0.977, 0.2447, 0.6351], ["Sc", 0.9732, 0.5079, 0.7935], ["O", 0.2341, 0.0757, 0.5725], ["O", 0.8458, 0.8894, 0.6766], ["O", 0.0469, 0.1043, 0.6156], ["O", 0.923, 0.1506, 0.6869], ["Sc", 0.9576, 0.9891, 0.7101], ["Sc", 0.4048, 0.7718, 0.6059], ["O", 0.6548, 0.9018, 0.5389], ["Ta", 0.8146, 0.7669, 0.7807], ["O", 0.4456, 0.0199, 0.7176], ["O", 0.5053, 0.4438, 0.9178], ["Sc", 0.0726, 0.4028, 0.5532], ["O", 0.5287, 0.2275, 0.9472], ["O", 0.9308, 0.6792, 0.8049], ["Ta", 0.5284, 0.988, 0.8218], ["Sc", 0.8622, 0.4586, 0.9007], ["O", 0.7609, 0.5876, 0.6589], ["Sc", 0.5251, 0.373, 0.5628], ["O", 0.079, 0.9185, 0.6703], ["O", 0.6777, 0.5667, 0.9667], ["O", 0.1492, 0.5457, 0.5902], ["O", 0.8857, 0.8778, 0.4768], ["O", 0.1083, 0.0049, 0.5022], ["O", 0.3608, 0.8948, 0.4764], ["Sc", 0.7393, 0.5077, 0.5177], ["Ta", 0.7473, 0.5232, 0.7167], ["O", 0.513, 0.0809, 0.4968], ["Ta", 0.548, 0.0274, 0.5503], ["O", 0.3612, 0.4503, 0.7324], ["O", 0.8701, 0.3988, 0.9696], ["O", 0.0013, 0.8234, 0.5651], ["Sc", 0.2144, 0.9614, 0.6337], ["O", 0.4215, 0.9411, 0.5707], ["O", 0.9931, 0.1156, 0.7687], ["O", 0.2941, 0.2287, 0.9066], ["O", 0.1482, 0.2731, 0.5137], ["O", 0.7401, 0.1952, 0.5011], ["O", 0.3624, 0.37, 0.9817], ["Ta", 0.1245, 0.639, 0.9261], ["Sc", 0.8521, 0.8869, 0.541], ["Ta", 0.2093, 0.08, 0.8973], ["O", 0.0424, 0.3405, 0.7736], ["O", 0.7213, 0.3612, 0.5588], ["O", 0.2351, 0.4899, 0.9347], ["O", 0.4588, 0.866, 0.781], ["O", 0.9485, 0.5313, 0.7195], ["O", 0.66, 0.1148, 0.5823], ["Sc", 0.258, 0.9181, 0.5311], ["O", 0.575, 0.4756, 0.5069], ["Sc", 0.7364, 0.3651, 0.8196], ["O", 0.3669, 0.4504, 0.5688], ["Ta", 0.0191, 0.5202, 0.6664], ["O", 0.1979, 0.0597, 0.9566], ["Sc", 0.0694, 0.1265, 0.5474], ["Ta", 0.2625, 0.5836, 0.7367], ["Ta", 0.5905, 0.5858, 0.9153], ["O", 0.5621, 0.1007, 0.869], ["O", 0.4259, 0.105, 0.7978], ["O", 0.2132, 0.1217, 0.7391], ["Ta", 0.6452, 0.7301, 0.5665], ["Ta", 0.9185, 0.0524, 0.9208], ["O", 0.0361, 0.3381, 0.6826], ["O", 0.2011, 0.7536, 0.5052], ["O", 0.2972, 0.2875, 0.7831], ["O", 0.7433, 0.6994, 0.5089], ["Sc", 0.4934, 0.3995, 0.6841], ["O", 0.3443, 0.3502, 0.6475], ["O", 0.8895, 0.0561, 0.55], ["O", 0.7227, 0.5585, 0.8813], ["O", 0.2295, 0.8204, 0.5875], ["Sc", 0.9047, 0.2795, 0.7313], ["O", 0.3556, 0.8704, 0.6604]]}, "structure_after_r2scan": {"lattice_angstrom": [[11.336, 0.0, 0.0], [0.0, 11.336, 0.0], [0.0, 0.0, 31.188]], "sites_fractional": [["Ga", 0.0048, 0.9688, 0.4556], ["Ga", 0.2419, 0.286, 0.4631], ["Ga", 0.9771, 0.4984, 0.4578], ["Ga", 0.271, 0.767, 0.4512], ["Ga", 0.4658, 0.9929, 0.4473], ["Ga", 0.7747, 0.2718, 0.4514], ["Ga", 0.4817, 0.456, 0.4583], ["Ga", 0.7677, 0.7698, 0.4552], ["As", 0.1161, 0.3864, 0.4114], ["As", 0.3517, 0.1374, 0.4099], ["As", 0.1282, 0.8661, 0.4048], ["As", 0.3851, 0.6176, 0.4142], ["As", 0.6227, 0.3667, 0.4077], ["As", 0.8901, 0.123, 0.4127], ["As", 0.6223, 0.8793, 0.4116], ["As", 0.8718, 0.6308, 0.4089], ["Ga", 0.003, 0.2505, 0.3645], ["Ga", 0.2481, 0.0022, 0.3628], ["Ga", 0.9983, 0.7473, 0.3619], ["Ga", 0.2511, 0.5039, 0.3658], ["Ga", 0.4935, 0.2441, 0.3639], ["Ga", 0.753, 0.0043, 0.366], ["Ga", 0.5022, 0.748, 0.3654], ["Ga", 0.7467, 0.499, 0.3642], ["As", 0.125, 0.125, 0.3181], ["As", 0.375, 0.375, 0.3181], ["As", 0.125, 0.625, 0.3181], ["As", 0.375, 0.875, 0.3181], ["As", 0.625, 0.125, 0.3181], ["As", 0.875, 0.375, 0.3181], ["As", 0.625, 0.625, 0.3181], ["As", 0.875, 0.875, 0.3181], ["Ga", 0.0, 0.0, 0.2726], ["Ga", 0.25, 0.25, 0.2726], ["Ga", 0.0, 0.5, 0.2726], ["Ga", 0.25, 0.75, 0.2726], ["Ga", 0.5, 0.0, 0.2726], ["Ga", 0.75, 0.25, 0.2726], ["Ga", 0.5, 0.5, 0.2726], ["Ga", 0.75, 0.75, 0.2726], ["As", 0.125, 0.375, 0.2272], ["As", 0.375, 0.125, 0.2272], ["As", 0.125, 0.875, 0.2272], ["As", 0.375, 0.625, 0.2272], ["As", 0.625, 0.375, 0.2272], ["As", 0.875, 0.125, 0.2272], ["As", 0.625, 0.875, 0.2272], ["As", 0.875, 0.625, 0.2272], ["Ga", 0.0, 0.25, 0.1817], ["Ga", 0.25, 0.0, 0.1817], ["Ga", 0.0, 0.75, 0.1817], ["Ga", 0.25, 0.5, 0.1817], ["Ga", 0.5, 0.25, 0.1817], ["Ga", 0.75, 0.0, 0.1817], ["Ga", 0.5, 0.75, 0.1817], ["Ga", 0.75, 0.5, 0.1817], ["As", 0.125, 0.125, 0.1363], ["As", 0.375, 0.375, 0.1363], ["As", 0.125, 0.625, 0.1363], ["As", 0.375, 0.875, 0.1363], ["As", 0.625, 0.125, 0.1363], ["As", 0.875, 0.375, 0.1363], ["As", 0.625, 0.625, 0.1363], ["As", 0.875, 0.875, 0.1363], ["Ga", 0.0016, 0.0024, 0.0909], ["Ga", 0.2491, 0.2444, 0.0893], ["Ga", 0.0011, 0.4974, 0.09], ["Ga", 0.2522, 0.7475, 0.091], ["Ga", 0.5035, 0.9996, 0.09], ["Ga", 0.7458, 0.2524, 0.0915], ["Ga", 0.5024, 0.5009, 0.0905], ["Ga", 0.7499, 0.7493, 0.0899], ["As", 0.1148, 0.3609, 0.0431], ["As", 0.3777, 0.1196, 0.0435], ["As", 0.1331, 0.8795, 0.0465], ["As", 0.3758, 0.6209, 0.0445], ["As", 0.6259, 0.377, 0.0434], ["As", 0.8747, 0.1324, 0.047], ["As", 0.6264, 0.8736, 0.0412], ["As", 0.8775, 0.6263, 0.0445], ["Ga", 0.9634, 0.2692, 0.9942], ["Ga", 0.2752, 0.9736, 0.9979], ["Ga", 0.0269, 0.7375, 0.0051], ["Ga", 0.2453, 0.4864, 0.0033], ["Ga", 0.4782, 0.27, 0.0011], ["Ga", 0.7682, 0.9965, 0.0022], ["Ga", 0.4804, 0.7626, 0.9986], ["Ga", 0.7713, 0.4852, 0.9998], ["O", 0.0259, 0.5425, 0.5131], ["Ta", 0.7931, 0.1941, 0.558], ["O", 0.8112, 0.0751, 0.8735], ["O", 0.3783, 0.5919, 0.7894], ["O", 0.4697, 0.6411, 0.8709], ["O", 0.0457, 0.9904, 0.8915], ["O", 0.7697, 0.7003, 0.7274], ["O", 0.1828, 0.5319, 0.6788], ["Ta", 0.4215, 0.8535, 0.7136], ["O", 0.3076, 0.9596, 0.8808], ["O", 0.816, 0.2423, 0.6212], ["Ta", 0.1196, 0.2031, 0.7848], ["O", 0.9571, 0.2674, 0.5607], ["O", 0.7376, 0.0889, 0.9521], ["O", 0.566, 0.7986, 0.7023], ["Ta", 0.3316, 0.3749, 0.9151], ["O", 0.672, 0.7417, 0.8101], ["Ta", 0.3692, 0.1552, 0.744], ["O", 0.5717, 0.3919, 0.6261], ["O", 0.4839, 0.2531, 0.7228], ["O", 0.1384, 0.6126, 0.9893], ["O", 0.0048, 0.6662, 0.6424], ["O", 0.58, 0.5171, 0.7177], ["O", 0.4577, 0.1904, 0.5729], ["O", 0.8904, 0.4136, 0.8436], ["Sc", 0.7467, 0.4283, 0.6218], ["O", 0.3732, 0.8641, 0.9707], ["O", 0.3035, 0.1183, 0.648], ["O", 0.5226, 0.7022, 0.9455], ["Sc", 0.7121, 0.7686, 0.6625], ["O", 0.7821, 0.2331, 0.7844], ["Sc", 0.5004, 0.7158, 0.8143], ["O", 0.5732, 0.7767, 0.6195], ["O", 0.9773, 0.1793, 0.9439], ["O", 0.2992, 0.7382, 0.7268], ["O", 0.3726, 0.3595, 0.4806], ["O", 0.9434, 0.4345, 0.618], ["Ta", 0.3061, 0.215, 0.6015], ["O", 0.9929, 0.5563, 0.8993], ["O", 0.3209, 0.424, 0.8557], ["O", 0.8869, 0.9348, 0.967], ["O", 0.239, 0.7083, 0.8979], ["O", 0.7863, 0.4815, 0.7746], ["O", 0.0278, 0.7603, 0.9469], ["O", 0.7735, 0.3714, 0.6929], ["O", 0.7876, 0.7996, 0.5984], ["O", 0.8681, 0.9202, 0.7695], ["O", 0.845, 0.4091, 0.4756], ["O", 0.1404, 0.5553, 0.7741], ["Ta", 0.386, 0.4231, 0.7998], ["Sc", 0.3891, 0.7958, 0.9062], ["O", 0.6612, 0.0014, 0.7997], ["O", 0.5375, 0.3854, 0.809], ["Sc", 0.9567, 0.8269, 0.6291], ["O", 0.4823, 0.7031, 0.5503], ["O", 0.1411, 0.1525, 0.8406], ["Sc", 0.104, 0.6906, 0.5502], ["O", 0.3779, 0.6032, 0.6307], ["O", 0.7171, 0.3042, 0.8878], ["Ta", 0.2805, 0.4807, 0.6203], ["Ta", 0.6485, 0.1699, 0.9099], ["O", 0.6972, 0.5736, 0.5766], ["O", 0.1536, 0.3083, 0.6039], ["Sc", 0.8237, 0.0758, 0.806], ["O", 0.5056, 0.855, 0.86], ["Ta", 0.9804, 0.2432, 0.6343], ["Sc", 0.9633, 0.5061, 0.7948], ["O", 0.2364, 0.085, 0.5686], ["O", 0.8442, 0.8841, 0.6761], ["O", 0.049, 0.1017, 0.6143], ["O", 0.9225, 0.1477, 0.6863], ["Sc", 0.9537, 0.9862, 0.7094], ["Sc", 0.3972, 0.7717, 0.6033], ["O", 0.6498, 0.8973, 0.5387], ["Ta", 0.8082, 0.7668, 0.7798], ["O", 0.4257, 0.0196, 0.7174], ["O", 0.4928, 0.4327, 0.9159], ["Sc", 0.0743, 0.4006, 0.5507], ["O", 0.5358, 0.2178, 0.9489], ["O", 0.9255, 0.6796, 0.8036], ["Ta", 0.516, 0.9859, 0.8228], ["Sc", 0.8439, 0.461, 0.9031], ["O", 0.7591, 0.5862, 0.6583], ["Sc", 0.528, 0.365, 0.5634], ["O", 0.0754, 0.9184, 0.6686], ["O", 0.7146, 0.5444, 0.9488], ["O", 0.1563, 0.5417, 0.585], ["O", 0.8804, 0.8758, 0.4768], ["O", 0.107, 0.003, 0.5008], ["O", 0.3582, 0.8939, 0.4739], ["Sc", 0.7358, 0.5042, 0.5179], ["Ta", 0.7413, 0.5233, 0.7164], ["O", 0.5186, 0.0759, 0.4947], ["Ta", 0.5442, 0.0303, 0.5498], ["O", 0.355, 0.4477, 0.7324], ["O", 0.8751, 0.3879, 0.9695], ["O", 0.9929, 0.8179, 0.5641], ["Sc", 0.2092, 0.9691, 0.6318], ["O", 0.4186, 0.9378, 0.5674], ["O", 0.9819, 0.1137, 0.7686], ["O", 0.2867, 0.2211, 0.9049], ["O", 0.1456, 0.2727, 0.5116], ["O", 0.7389, 0.1958, 0.5014], ["O", 0.3571, 0.367, 0.9802], ["Ta", 0.1157, 0.6335, 0.9262], ["Sc", 0.845, 0.8869, 0.5411], ["Ta", 0.2009, 0.069, 0.8957], ["O", 0.0293, 0.3383, 0.7737], ["O", 0.7206, 0.3582, 0.5596], ["O", 0.2116, 0.4749, 0.9343], ["O", 0.451, 0.8635, 0.7799], ["O", 0.9401, 0.5342, 0.7193], ["O", 0.6693, 0.1029, 0.5819], ["Sc", 0.2557, 0.9187, 0.5287], ["O", 0.5698, 0.4674, 0.5082], ["Sc", 0.7256, 0.3745, 0.8218], ["O", 0.3528, 0.3946, 0.5742], ["Ta", 0.0124, 0.5171, 0.6669], ["O", 0.1985, 0.0501, 0.955], ["Sc", 0.0686, 0.1264, 0.5454], ["Ta", 0.2565, 0.5807, 0.7362], ["Ta", 0.5814, 0.5688, 0.9086], ["O", 0.5516, 0.0929, 0.8707], ["O", 0.4107, 0.0995, 0.7983], ["O", 0.201, 0.1249, 0.7382], ["Ta", 0.6378, 0.7283, 0.565], ["Ta", 0.9136, 0.0421, 0.922], ["O", 0.0303, 0.3379, 0.6829], ["O", 0.1985, 0.7536, 0.5039], ["O", 0.286, 0.287, 0.7835], ["O", 0.7367, 0.6934, 0.5076], ["Sc", 0.49, 0.3915, 0.685], ["O", 0.3381, 0.347, 0.6527], ["O", 0.8928, 0.0549, 0.5474], ["O", 0.6951, 0.533, 0.8671], ["O", 0.2223, 0.8269, 0.5855], ["Sc", 0.8938, 0.274, 0.7314], ["O", 0.3507, 0.8704, 0.6579]]}, "definitions": "The barrier for holes is the channel's valence edge less the insulator's, and that for electrons is the insulator's conduction edge less the channel's. By our own rule, the glass's valence edge passes over one filled level for every 20 anions, which in oxides usually puts it 0.2 to 0.7 eV under the highest, and with nitrogen can put it further. Its conduction edge passes over up to as many empty levels that are spread over fewer than ten atoms.", "run_times": ["r²SCAN and HSE06 on the channel's crystal in our DFT code (8 atoms): 46 s on 16 vCPUs (Intel Xeon).", "melt, quench and vibrations of the glass with PET-MAD, 6 runs (102 atoms): 1,487 to 1,581 s each on 4 vCPUs (AMD EPYC).", "r²SCAN relaxation of the glass in our DFT code, 6 runs (102 atoms): 207 to 460 s each on 16 vCPUs (AMD EPYC).", "levels of the glass in our DFT code, once with HSE06 and twice with dielectric-dependent PBE0, 6 runs (102 atoms): 228 to 411 s each on 16 vCPUs (AMD EPYC).", "melt and quench of the insulator on the channel with PET-MAD, 10 runs (226 atoms): 925 to 1,587 s each on 16 vCPUs (AMD EPYC, Intel Xeon).", "r²SCAN relaxation of the stack in our DFT code, 10 runs (226 atoms): 257 to 800 s each on 16 vCPUs (AMD EPYC, Intel Xeon)."]}